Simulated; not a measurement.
{"formula": "TlBSe3", "space_group": "Cc", "property": "Seebeck coefficient against doping and temperature", "of": {"carriers": "electrons"}, "method": {"name": "Boltzmann equation at a constant relaxation time, on HSE06's bands with spin–orbit coupling, as our own script fitted them to its levels and r²SCAN's", "program": "The DFT code and BoltzTraP2 26.3.1", "known_error": "In our only tests with gaps over 1 eV in r²SCAN, on three oxides and TiCoSb, whose gaps reach 2.2 eV, it fell short of all 14 measured coefficients, typically by a third."}, "notes": ["BoltzTraP2 interpolated the bands from 329 k-points that symmetry leaves distinct, and misses further points near the edges by about 1 meV.", "Each mass is that of one parabolic band with as many electrons and the same conductivity or Seebeck coefficient.", "The values without an axis are for grains of all orientations side by side. In so low a symmetry the axes are the conductivity's principal ones, which are found anew at each doping and temperature.", "While one sign of carrier conducts, the coefficient depends on how the relaxation time changes with energy, and not on its length. The second set of values has scattering in proportion to the density of states, which in doped crystals missed measurements by more, nearly always falling short, and sometimes had the wrong sign.", "Doping only moves the Fermi level in the static crystal's bands, which is crude at 10²¹ per cm³. Phonon drag and polarons are left out, and whether the crystal can be so doped or so heated isn't calculated."], "caution": "Some of these results are doubtful; see the notes after them.", "values": {"net_doping_per_cm3": [1e+18, 1e+19, 1e+20, 1e+21], "seebeck_coefficient_microvolt_per_K": {"300 K": [-420, -232, -88, -34], "600 K": [-531, -336, -164, -61], "900 K": [-603, -407, -223, -83]}, "seebeck_coefficient_with_scattering_by_density_of_states_microvolt_per_K": {"300 K": [-337, -160, -44, 16], "600 K": [-447, -254, -87, 21], "900 K": [-511, -315, -131, 8]}, "seebeck_coefficient_by_axis_microvolt_per_K": {"best conducting": {"300 K": [-420, -232, -88, -32], "600 K": [-531, -336, -163, -55], "900 K": [-601, -404, -219, -76]}, "second": {"300 K": [-420, -233, -88, -37], "600 K": [-533, -338, -166, -64], "900 K": [-606, -410, -226, -86]}, "third": {"300 K": [-417, -229, -84, -36], "600 K": [-528, -333, -163, -71], "900 K": [-605, -409, -227, -98]}}, "conductivity_over_relaxation_time_1e18_per_ohm_m_s": {"300 K": [0.075, 0.74, 6.6, 40], "600 K": [0.066, 0.65, 6.0, 36], "900 K": [0.054, 0.54, 5.0, 31]}, "conductivity_over_relaxation_time_by_axis_1e18_per_ohm_m_s": {"best conducting": {"300 K": [0.11, 1.1, 10, 59], "600 K": [0.1, 0.99, 9.0, 52], "900 K": [0.081, 0.81, 7.4, 44]}, "second": {"300 K": [0.074, 0.73, 6.6, 42], "600 K": [0.065, 0.65, 5.9, 37], "900 K": [0.054, 0.54, 5.0, 32]}, "third": {"300 K": [0.038, 0.37, 3.2, 19], "600 K": [0.032, 0.32, 2.9, 18], "900 K": [0.026, 0.26, 2.4, 16]}}, "undoped_seebeck_coefficient_microvolt_per_K": {"900 K": -450}, "undoped_seebeck_coefficient_with_scattering_by_density_of_states_microvolt_per_K": {"900 K": -712}, "undoped_seebeck_coefficient_by_axis_microvolt_per_K": {"best conducting": {"900 K": -736}, "second": {"900 K": -491}, "third": {"900 K": 75}}, "undoped_conductivity_over_relaxation_time_1e18_per_ohm_m_s": {"900 K": 0.00041}, "undoped_conductivity_over_relaxation_time_by_axis_1e18_per_ohm_m_s": {"best conducting": {"900 K": 0.00052}, "second": {"900 K": 0.00041}, "third": {"900 K": 0.00031}}, "undoped_carriers_of_each_sign_per_cm3": {"900 K": 5500000000000000.0}, "fermi_level_above_the_conduction_band_bottom_eV": {"300 K": [-0.05, 0.01, 0.12, 0.36], "600 K": [-0.18, -0.05, 0.1, 0.34], "900 K": [-0.34, -0.16, 0.04, 0.31]}, "conductivity_mass_in_electron_masses": {"300 K": [0.38, 0.38, 0.43, 0.71], "600 K": [0.43, 0.43, 0.47, 0.79], "900 K": [0.52, 0.53, 0.57, 0.92]}, "seebeck_mass_in_electron_masses": {"300 K": [0.56, 0.58, 0.66, 1.2], "600 K": [0.67, 0.68, 0.75, 1.0], "900 K": [0.78, 0.79, 0.84, 0.97]}, "highest_power_factor_over_relaxation_time_1e10_W_per_m_K2_s": {"300 K": 6.1, "600 K": 18, "900 K": 29}, "doping_at_that_power_factor_per_cm3": {"300 K": 5e+20, "600 K": 4e+20, "900 K": 3e+20}, "seebeck_coefficient_at_that_power_factor_microvolt_per_K": {"300 K": -48, "600 K": -100, "900 K": -145}, "with_a_coefficient_of_at_least_100_microvolt_per_K": {"highest_power_factor_over_relaxation_time_1e10_W_per_m_K2_s": {"300 K": 5.3}, "doping_at_that_power_factor_per_cm3": {"300 K": 5e+19}, "seebeck_coefficient_at_that_power_factor_microvolt_per_K": {"300 K": -123}}, "gap_of_these_bands_eV": 1.56}, "structure": {"cell": {"a": 7.366, "b": 12.324, "c": 6.207, "beta": 116.77}, "sites": [["Tl", "4a", 0, 0.169, 0], ["B", "4a", 0.0341, 0.4774, 0.5981], ["Se", "4a", 0.208, 0.4481, 0.9583], ["Se", "4a", 0.2748, 0.066, 0.5415], ["Se", "4a", 0.4214, 0.1643, 0.9096]], "relaxed_in": "r²SCAN", "starting_structure": "a measured one from the Crystallography Open Database"}, "ground_state": {"method": "r²SCAN", "program": "dft", "energy_above_hull_meV_per_atom": 5, "magnetic_order": "none"}, "notes_on_the_results": {"notes": ["The bands are r²SCAN's, corrected by a fit to HSE06's own levels at 39 k-points. Near the edges the fit misses a point that is left out of it by about 2 meV, on average.", "The bands have a gap of 1.56 eV, against a gap of 1.07 eV in r²SCAN with spin–orbit coupling.", "Within 0.3 eV of their bottom, the conduction bands have minima at a point near k = (0.06, 1, 0.29) (2 valleys, in one spin–orbit branch), at a point near k = (0.08, 1, 0.29) (2 valleys, in one spin–orbit branch, 0.03 eV higher) and at the zone-boundary point k = (0.5, 0.5, −0.5) (2 valleys, 0.25 eV higher). Here k is in the reciprocal axes of the conventional cell. Valleys with a barrier of under 15 meV between them count as one. Where the coupling parts the spins, a valley that is named for a point may lie beside it.", "The undoped values hang on the gap, and the coefficient above all on the assumption that electrons and holes have the same relaxation time. At 900 K they hold only for a perfect crystal, since a real one's defects can outnumber so few carriers. At 900 K the coefficient can be tens of μV/K off, since the sums count no state over 18 kT from the Fermi level. At 300 and 600 K the gap is too wide for the sums to give them.", "The highest power factor is sought among the dopings of 10¹⁷ to 10²¹ per cm³ that give the coefficient the carriers' own sign, and leave the Fermi level within 0.5 eV of the gap. At 300 K its coefficient is under 100 μV/K in size, so the carriers' own conduction of heat would leave a poor thermoelectric.", "The remaining notes are on the crystal's structure and ground state.", "An estimate puts this formula's other structure higher. It rests on a stored DFT result in the DFT code's r²SCAN+rVV10, shifted by a fit to the scale of the DFT code's r²SCAN. Only the shift depends on a structure that a learned potential relaxed.", "Without spin–orbit coupling, a narrow gap in r²SCAN of a compound of Sb, Te, Hg or Tl can be too wide as well as too narrow."]}, "run_times": {"this_property": ["r²SCAN+SOC single point with band energies, 7 runs (10 atoms, 36 k-points): from 14 s (bands at 9 k-points) to 47 s (bands at 102 k-points) on 16 vCPUs, summing to 3.7 min.", "Gaussian-process model of a hybrid's correction to the bands, 3 runs: 1 to 2 s each on 4 vCPUs (AMD EPYC), summing to 4 s.", "HSE06+SOC single point with band energies, 2 runs (10 atoms, 20 k-points, light settings): 5.2 min (bands at 18 k-points) and 5.4 min (bands at 12 k-points) on 16 vCPUs (Intel Xeon).", "BoltzTraP2, band interpolation and Boltzmann transport (10 atoms, 12 bands, 329 irreducible k-points): 5 s on 4 vCPUs (AMD EPYC).", "BoltzTraP2, band interpolation and search for valleys (10 atoms, 12 bands, 329 irreducible k-points): 2 s on 4 vCPUs (AMD EPYC).", "Together these used 3.8 vCPU-hours."]}}